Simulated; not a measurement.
{"formula": "Cu4MnS4", "space_group": "I-42m", "property": "Bader charges", "method": {"name": "r²SCAN, with Bader's analysis of the density", "program": "our DFT code", "known_error": "In our tests on over 100 crystals, our DFT code's and VASP's mean charges of an element differed by 0.01 e in the median, and by about 0.3 e at most, in perchlorates, where our DFT code's match a calculation with all the electrons."}, "notes": ["Sites are numbered by element in the order of the structure's list, and are given only where an element's atoms differ by 0.05 e or more.", "A Bader charge is not an oxidation state: in a salt it's usually smaller, and in an alloy it also counts how the atoms share the space.", "Our own script averages the atoms' charges, and gives any maximum of the density on a bond between two like atoms of a non-metal or metalloid to those atoms.", "Electrons between the atoms, as in an electride, count as an atom's unless the density has a maximum there.", "The remaining notes are on the crystal's structure and ground state.", "r²SCAN can give a metal moments that are too large, or that the real one lacks, and can choose the wrong order."], "caution": "The crystal's structure or ground state is in some doubt; see the notes after the results.", "values": {"mean_charges_e": {"Cu": 0.57, "Mn": 1.1, "S": -0.85}, "charges_of_unlike_sites_e": {"Cu1": 0.54, "Cu2": 0.6}, "mean_basin_volumes_Å3": {"Cu": 13.0, "Mn": 10.5, "S": 22.2}}, "structure": {"cell": {"a": 5.347, "c": 10.594}, "sites": [["Cu", "4c", 0, 0.5, 0], ["Cu", "4e", 0, 0, 0.2545], ["Mn", "2a", 0, 0, 0], ["S", "8i", 0.2481, 0.2481, 0.126]], "relaxed_in": "r²SCAN", "starting_structure": "a calculated one, made by putting other elements into a structure from the Materials Project or the Crystallography Open Database and relaxing it with the learned potential PET-OMat"}, "ground_state": {"method": "r²SCAN", "program": "our DFT code", "energy_above_hull_meV_per_atom": 16, "magnetic_order": "ferromagnetic"}, "notes_on_the_results": {"notes": ["The remaining notes are on the crystal's structure and ground state.", "The Mn ions lie on a symmetry axis and, by a rough count from the net moment, may have their d level partly filled. Uniform strains that split it led to no clearly lower state, but no run started from a Jahn–Teller distortion that alternates from ion to ion. So r²SCAN could have missed a gap that needs such a distortion, or an order of the orbitals or charges."]}, "run_times": {"this_property": ["Our DFT code, r²SCAN single point with Bader charges (9 atoms, 600 k-points, spin-polarised): 85 s on 4 vCPUs (AMD EPYC)."]}}